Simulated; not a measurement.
{"formula": "CdAl4As4Se", "space_group": "R3m", "property": "orbital make-up of the electronic states", "method": {"name": "r²SCAN, with Löwdin's projections of the states", "program": "our DFT code", "known_error": "In our tests on 61 crystals, our DFT code and VASP agreed within 0.05 eV on a centre and 1 point on a share nine times in ten, but another choice of orbitals often changes a share by 10 to 60% of itself, and typically moves a centre by 0.1 eV, or by 0.3 for an early metal's d and 0.7 for a metal's p."}, "notes": ["Our DFT code projects the states on free atoms' orbitals, made orthogonal by Löwdin's method, and our own script averages over energy, so counts and shares are approximate.", "A shell's centre is the mean energy of the middle 80% of its filled states, over all its element's atoms, and its marks are the means around their 10% and 90% points. Its count includes its share of the bonds, so a formally empty shell has one too.", "In our tests against measurement (in arXiv:1505.05245 and arXiv:2007.11150), r²SCAN put the d states of Zn and Cd 1.6 to 3.2 eV too high.", "Energies are from the valence-band top, and states are counted down to −17 eV. A shell may have gaps between its marks, so its centre is a mean and needn't be a level. Weight in a distant band can pull a mark far out, and the centre too.", "The shares of the highest filled and the lowest empty state are means over any states that are degenerate with them. Those within 0.3 eV can differ, since a flatter band nearby can outweigh that state.", "The rest of the states lies in shells that aren't named, such as most elements' outer s, or in no orbital, as between the atoms. Most metals' empty p shells aren't projected on, so their neighbours' counts and shares take in part of that weight.", "These states are calculated without spin–orbit coupling, which would split Se 4p.", "The remaining notes are on the crystal's structure and ground state.", "The gap in r²SCAN is typically 20 to 30% too narrow, by our tests."], "structure": {"cell": {"a": 4.05, "c": 50.354}, "sites": [["Cd", "3a", 0, 0, 0], ["Al", "3a", 0, 0, 0.1964], ["Al", "3a", 0, 0, 0.4], ["Al", "3a", 0, 0, 0.5944], ["Al", "3a", 0, 0, 0.7982], ["As", "3a", 0, 0, 0.0512], ["As", "3a", 0, 0, 0.2455], ["As", "3a", 0, 0, 0.4491], ["As", "3a", 0, 0, 0.8473], ["Se", "3a", 0, 0, 0.642]], "relaxed_in": "r²SCAN", "starting_structure": "a calculated one, made by putting other elements into a structure from the Materials Project or the Crystallography Open Database and relaxing it with the learned potential PET-OMat"}, "values": {"filled_shells": {"Cd 4d": {"electrons_per_atom": 10.0, "centre_eV": -8.22, "lower_mark_eV": -8.4, "upper_mark_eV": -8.0}, "Al 3p": {"electrons_per_atom": 1.7, "centre_eV": null, "lower_mark_eV": null, "upper_mark_eV": -1.1}, "As 4s": {"electrons_per_atom": 1.4, "centre_eV": -10.63, "lower_mark_eV": -11.4, "upper_mark_eV": -7.3}, "As 4p": {"electrons_per_atom": 3.9, "centre_eV": -2.4, "lower_mark_eV": -5.1, "upper_mark_eV": -0.7}, "Se 4p": {"electrons_per_atom": 5.0, "centre_eV": -2.62, "lower_mark_eV": -5.4, "upper_mark_eV": -0.9}}, "shares_within_0.3_eV_of_the_valence_band_top_percent": {"As 4p": 75, "Se 4p": 11, "Al 3p": 9, "Cd 4d": 1, "the rest": 3}, "shares_within_0.3_eV_of_the_conduction_band_bottom_percent": {"Al 3p": 59, "As 4s": 17, "As 4p": 3, "Se 4p": 1, "the rest": 20}, "shares_of_the_highest_filled_state_percent": {"As 4p": 79, "Se 4p": 9, "Al 3p": 9, "Cd 4d": 1, "the rest": 2}, "shares_of_the_lowest_empty_state_percent": {"Al 3p": 62, "As 4s": 18, "As 4p": 1, "Se 4p": 1, "the rest": 18}}, "ground_state": {"method": "r²SCAN", "program": "our DFT code", "energy_above_hull_meV_per_atom": 11, "magnetic_order": "none"}, "notes_on_the_results": {"notes": ["Part of Al 3p lies far down, among the s bands, which pull its lower mark down to −10.9 eV, and can pull its centre too, which comes out at −4.39 eV, so neither is given as a value."]}, "run_times": {"this_property": ["Our DFT code, r²SCAN single point with density of states (10 atoms, 7×7×7 k-mesh, 16×16×16 k-mesh for the density of states): 51 s on 16 vCPUs (AMD EPYC)."]}}